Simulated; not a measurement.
{"formula": "Ga2O3", "space_group": "R-3c", "property": "a dopant's or impurity's charge states, levels and formation energy", "of": {"defect": "B on O's site"}, "series": ["Guests on O's site in Ga2O3 (R-3c)", "B on O's site in different crystals"], "results": {"r²SCAN": {"method": {"name": "r²SCAN supercell at one k-point, searched from several starting structures in PBEsol, corrected for its size, and set against HSE06's band edges, with the energies of the states that are stable or nearly so from a larger supercell of 190 atoms", "program": "VASP 6.6.1 for the supercells and the alignment of the band edges, and our DFT code for the host's permittivities, gap in HSE06 and competing phases, with our own scripts for the search, the relaxations and the size correction", "known_error": "As it's run here, against 16 measured levels of s and p elements on a site (12 in Si or Ge), this method was 0.09 eV off on average, or 7% of the gap (34% at worst), where guessing mid-gap is 31% off. That passed our mark. It gave no value for 2 more. The tests of the method as it's run here weren't blind: the calculation, and our rules for which values count, were refined after results on those cases had been seen, though nothing was fitted to them. Formation energies were checked only for 8 interstitial 3d metals in Si, and were 0.43 eV (16%) from measured ones on average, and mostly too low.", "formation_energies": "They are VASP's, all lowered by 0.19 eV, which is our DFT code's difference from it on single points at a charge of +3, each with its own elements. That is because VASP's PAW files here are lighter. At a charge of +5 the shifted energy still lies about 0.21 eV above our DFT code's."}, "values": {"host_band_gap_in_HSE06_eV": 4.64, "stable_charges": [5, 3, 1, -1, -2], "further_charges_may_be_stable": true, "transition_levels": [{"charges": "+5/+3", "above_valence_band_eV": 1.87, "below_conduction_band_eV": 2.77}, {"charges": "+3/+1", "above_valence_band_eV": 4.24, "below_conduction_band_eV": 0.4}, {"charges": "+1/-1", "above_valence_band_eV": 4.3, "below_conduction_band_eV": 0.34}, {"charges": "-1/-2", "above_valence_band_eV": 4.32, "below_conduction_band_eV": 0.32}], "formation_energy_with_fermi_level_at_valence_band_top_eV": {"+5": -10.25, "+4": -8.37, "+3": -6.52, "+1": 1.96, "0": 6.6, "-1": 10.56, "-2": 14.88, "-3": 20.15}, "formation_energy_with_fermi_level_in_mid_gap_eV": 0.44, "growth_for_these_energies": {"favours_the_defect": "most", "chemical_potentials_from_elements_at_0_K_eV": {"B": -1.53, "O": -3.34}, "in_equilibrium_with": ["solid GaO from our own calculations", "solid GaBO₃ from the Materials Project"]}, "unpaired_electrons": {"+5": 0, "+3": 0, "+1": 0, "-1": 0, "-2": 1}, "capture_of_a_carrier": {"charge_before": 5, "captures": "electron", "zero_phonon_line_eV": 2.76, "relaxation_energy_eV": 1.98, "mean_phonon_energy_meV": null, "huang_rhys_factor": null, "classical_barrier_to_nonradiative_capture_eV": null, "emission_peak_if_radiative_eV": 0.78, "emission_width_at_300_K_eV": null}}, "bader_charges": {"method": "Bader's partition of r²SCAN's density in our DFT code, on VASP's structures and spins, in units of e. They are usually much smaller than formal charges.", "by_the_cell's_charge": {"+5": {"guest": 2.41, "atom_that_it_replaces": -1.34, "nearest_neighbours": [{"element": "O", "count": 4, "mean_charge": -1.45, "in_the_perfect_crystal": -1.34}]}, "+3": {"guest": 2.4, "atom_that_it_replaces": -1.34, "nearest_neighbours": [{"element": "O", "count": 3, "mean_charge": -1.48, "in_the_perfect_crystal": -1.34}]}, "+1": {"guest": 1.45, "atom_that_it_replaces": -1.34, "nearest_neighbours": [{"element": "O", "count": 3, "mean_charge": -1.44, "in_the_perfect_crystal": -1.34}]}, "−1": {"guest": -0.78, "atom_that_it_replaces": -1.34, "nearest_neighbours": [{"element": "Ga", "count": 4, "mean_charge": 1.71, "in_the_perfect_crystal": 2.01}]}, "−2": {"guest": -0.91, "atom_that_it_replaces": -1.34, "nearest_neighbours": [{"element": "Ga", "count": 4, "mean_charge": 1.6, "in_the_perfect_crystal": 2.01}]}}}, "second_code": {"method": "Our DFT code repeated the stable states in r²SCAN as single points on VASP's structures and spins, with its own PAW files and its own energies of the elements. It then searched each for a lower electronic state, with the spin free and the atoms held. The structures, the band edges, any change in a larger supercell and any hydrogen-like estimate are taken from the first calculation, so those aren't checked.", "levels_above_valence_band": {"(+5/+3)": {"VASP_eV": 1.87, "dft_eV": 1.97, "difference_as_percent_of_the_gap": 2.3}, "(+3/+1)": {"VASP_eV": 4.24, "dft_eV": 4.27, "difference_as_percent_of_the_gap": 0.6}, "(+1/−1)": {"VASP_eV": 4.3, "dft_eV": 4.31, "difference_as_percent_of_the_gap": 0.1}, "(−1/−2)": {"VASP_eV": 4.32, "dft_eV": 4.29, "difference_as_percent_of_the_gap": -0.6}}, "formation_energy_from_the_elements_in_mid_gap": {"VASP_eV": 2.44, "dft_eV": 2.25, "difference_as_percent": -7.7}, "search_by_charge": {"+5": "It found no state more than 0.05 eV lower.", "+3": "It found no state more than 0.05 eV lower.", "+1": "It found no state more than 0.05 eV lower.", "−1": "It found no state more than 0.05 eV lower.", "−2": "It found no state more than 0.05 eV lower."}}, "g0w0": {"method": "Our DFT code ran G₀W₀ from r²SCAN, without spin–orbit coupling, on the host's own cell, with a k-mesh of 3×3×3, and on the defect's closed shells, with the supercell's 80 sites and one k-point. A closed shell's quasiparticle gives the level with the atoms held, and our own code corrects that for the cell's size, taking its charge as a point. VASP's energy of the relaxation that follows is added where an electron leaves, and subtracted where one arrives. A level that takes several electrons at once is the mean of its steps. These levels weren't converged in the cell's size or checked against measurements, and a d or f level can depend strongly on the functional from which G₀W₀ starts.", "host's_gap_eV": 5.32, "levels": {"(+5/+3)": {"r²SCAN's_level_as_percent_of_HSE06's_gap": 40, "G₀W₀'s_level_above_its_valence_band_eV": 2.1, "as_percent_of_its_gap": 39, "steps": [{"from_charge": 5, "to_charge": 4, "G₀W₀'s_level_with_the_atoms_held_eV": 4.52, "change_in_a_larger_supercell_eV": -0.52}, {"from_charge": 3, "to_charge": 4, "G₀W₀'s_level_with_the_atoms_held_eV": 0.47, "r²SCAN's_relaxation_energy_in_the_first_supercell_eV": 1.33, "change_in_a_larger_supercell_eV": 0.14}]}, "(−1/−2)": {"r²SCAN's_level_as_percent_of_HSE06's_gap": 93, "G₀W₀'s_level_above_its_valence_band_eV": 4.68, "as_percent_of_its_gap": 88, "steps": [{"from_charge": -1, "to_charge": -2, "G₀W₀'s_level_with_the_atoms_held_eV": 5.64, "r²SCAN's_relaxation_energy_in_the_first_supercell_eV": 0.93, "change_in_a_larger_supercell_eV": -0.03}]}}}}, "HSE06": {"method": {"name": "HSE06 supercell at one k-point, with the atoms relaxed from where r²SCAN left them after a search in PBEsol, and corrected for its size, with r²SCAN's changes of energy in a larger supercell of 190 atoms", "program": "Our DFT code, after the semilocal runs in VASP 6.6.1, with our own scripts for the search, the relaxations and the size correction", "known_error": "As it's run here, against 18 measured levels of s and p elements on a site (13 in Si or Ge), this method was 0.08 eV off on average, or 9% of the gap (36% at worst), and mostly too high, where guessing mid-gap is 32% off. That passed our mark. The tests of the method as it's run here weren't blind: the calculation, and our rules for which values count, were refined after results on those cases had been seen, though nothing was fitted to them."}, "values": {"host_band_gap_eV": 4.64, "stable_charges": null, "transition_levels": [{"charges": "+5/+3", "above_valence_band_eV": 2.08, "below_conduction_band_eV": 2.56}, {"charges": "+3/+1", "above_valence_band_eV": 4.28, "below_conduction_band_eV": 0.36}, {"charges": "+1/-2", "above_valence_band_eV": null, "below_conduction_band_eV": null}]}}, "DD-RSH-CAM": {"method": {"name": "DD-RSH-CAM supercell at one k-point, with the atoms relaxed from where r²SCAN left them after a search in PBEsol, and corrected for its size, with r²SCAN's changes of energy in a larger supercell of 190 atoms", "program": "Our DFT code, after the semilocal runs in VASP 6.6.1, with our own scripts for the search, the relaxations and the size correction", "known_error": "As it's run here, against 16 measured levels of s and p elements on a site (13 in Si or Ge), this method was 0.10 eV off on average, or 10% of the gap (42% at worst), and mostly too high, where guessing mid-gap is 31% off. That passed our mark. It gave no value for 2 more. The tests of the method as it's run here weren't blind: the calculation, and our rules for which values count, were refined after results on those cases had been seen, though nothing was fitted to them."}, "values": {"host_band_gap_eV": 5.89, "stable_charges": [5, 3, 1, -2], "further_charges_may_be_stable": true, "transition_levels": [{"charges": "+5/+3", "above_valence_band_eV": 3.1, "below_conduction_band_eV": 2.8}, {"charges": "+3/+1", "above_valence_band_eV": 5.25, "below_conduction_band_eV": 0.64}, {"charges": "+1/-2", "above_valence_band_eV": 5.28, "below_conduction_band_eV": 0.61}]}}}, "formation_energy_from_the_elements_in_mid_gap": {"about": "The guest comes from its element at 0 K, and any atom that it replaces returns to its own, so no compound limits their chemical potentials. The Fermi level is in the middle of HSE06's gap, and each method has its own lowest charge there. The elements have r²SCAN's structures and magnetic orders in each method, but for weak moments and moves worth under 0.05 eV, and any change that r²SCAN found in a larger supercell is added in each. Unless it's noted otherwise, the r²SCAN and rev-vdW-DF2 values are VASP's, shifted by our DFT code's difference from it on single points in r²SCAN. The HSE06 value comes from the same code and supercells as its levels, with no dispersion forces. The rev-vdW-DF2 value comes from single points in VASP on r²SCAN's structures and spins, at each charge within 0.5 eV of the lowest in r²SCAN. HSE06's and rev-vdW-DF2's formation energies haven't been checked against measurements.", "r²SCAN": {"program": "VASP, shifted towards our DFT code", "charge": 3, "energy_eV": 2.25}, "HSE06": {"no_value": "It isn't settled in this method."}, "rev-vdW-DF2": {"program": "VASP, shifted towards our DFT code", "charge": 3, "energy_eV": 1.89}, "agreement": {"on_the_sign": "they agree", "spread_eV": 0.36, "spread_as_percent_of_the_mean_size": 17}}, "explaining_quantities": {"about": "These are for the first supercell, and the charges that came out stable, except those whose energy is only an estimate. Each functional relaxes from the last one's structure, and stops once it's predicted to gain under 8 meV more (16 in r²SCAN, after its first step), so distances may be a few hundredths of an Å off its own minimum, or still the last one's. One k-point can split bonds that should be equal, by as much as 6% for a soft centre in a narrow gap, and so a splitting of that size doesn't show a real distortion. A guest's move off its site may be false too. Orbitals are Kohn–Sham ones at the supercell's one k-point, which misses the band edges, and count from that functional's own valence-band top with no correction for the cell's charge, so they aren't transition levels. The nearest atoms needn't all be bonded.", "host_band_edges_on_r²SCAN's_structure_with_the_mean_potentials_aligned": {"r²SCAN": {"valence_band_top_eV": 0.0, "conduction_band_bottom_eV": 3.54}, "HSE06": {"valence_band_top_eV": -0.8, "conduction_band_bottom_eV": 3.83}}, "host_static_permittivity_in_r²SCAN_principal_values": [12.3, 12.3, 18.1], "r²SCAN": {"moments_and_shares": "within VASP's atomic spheres", "nearest_atoms_of_the_replaced_atom_Å": {"Ga": [1.93, 1.93, 2.07, 2.07]}, "by_charge": {"+5": {"nearest_atoms_Å": {"O": [1.44, 1.51, 1.51, 1.53]}, "guest_off_its_site_Å": 2.29, "largest_move_of_a_host_atom_Å": 1.62, "the_cell's_moment_μB": 0, "highest_filled_orbital": {"eV": -0.1, "percent_on_the_guest": 0}, "lowest_empty_orbital": {"eV": 4.07, "percent_on_the_guest": 0}}, "+3": {"nearest_atoms_Å": {"O": [1.38, 1.39, 1.41], "Ga": [2.57]}, "guest_off_its_site_Å": 2.88, "largest_move_of_a_host_atom_Å": 1.52, "the_cell's_moment_μB": 0, "highest_filled_orbital": {"eV": 1.0, "percent_on_the_guest": 0}, "lowest_empty_orbital": {"eV": 4.54, "percent_on_the_guest": 0}}, "+1": {"nearest_atoms_Å": {"O": [1.51, 1.51, 1.53], "Ga": [1.93]}, "guest_off_its_site_Å": 2.45, "largest_move_of_a_host_atom_Å": 0.97, "the_cell's_moment_μB": 0, "highest_filled_orbital": {"eV": 2.91, "percent_on_the_guest": 20}, "lowest_empty_orbital": {"eV": 4.59, "percent_on_the_guest": 0}}, "-1": {"nearest_atoms_Å": {"Ga": [1.96, 1.96, 2.11, 2.12]}, "guest_off_its_site_Å": 0.08, "largest_move_of_a_host_atom_Å": 0.15, "the_cell's_moment_μB": 0, "highest_filled_orbital": {"eV": 2.27, "percent_on_the_guest": 28}, "lowest_empty_orbital": {"eV": 3.68, "percent_on_the_guest": 34}}, "-2": {"nearest_atoms_Å": {"Ga": [1.93, 1.93, 2.03, 2.03]}, "guest_off_its_site_Å": 0.03, "largest_move_of_a_host_atom_Å": 0.16, "the_cell's_moment_μB": 1, "moment_on_the_guest_μB": 0.29, "highest_filled_orbital": {"eV": 2.77, "percent_on_the_guest": 35}, "lowest_empty_orbital": {"eV": 4.25, "percent_on_the_guest": 22}}}}, "HSE06": {"moments_and_shares": "Hirshfeld's and Voronoi's, in our DFT code", "nearest_atoms_of_the_replaced_atom_Å": {"Ga": [1.93, 1.93, 2.07, 2.07]}, "by_charge": {"+5": {"is_settled": false, "nearest_atoms_Å": {"O": [1.44, 1.49, 1.5, 1.52]}, "guest_off_its_site_Å": 2.31, "largest_move_of_a_host_atom_Å": 1.61, "the_cell's_moment_μB": 0, "highest_filled_orbital": {"eV": -0.1, "percent_on_the_guest": 0}, "lowest_empty_orbital": {"eV": 5.3, "percent_on_the_guest": 0}}, "+3": {"is_settled": false, "nearest_atoms_Å": {"O": [1.38, 1.38, 1.4], "Ga": [2.57]}, "guest_off_its_site_Å": 2.87, "largest_move_of_a_host_atom_Å": 1.53, "the_cell's_moment_μB": 0, "highest_filled_orbital": {"eV": 1.41, "percent_on_the_guest": 0}, "lowest_empty_orbital": {"eV": 5.66, "percent_on_the_guest": 1}}, "+1": {"is_settled": false, "nearest_atoms_Å": {"O": [1.5, 1.51, 1.52], "Ga": [1.96]}, "guest_off_its_site_Å": 2.47, "largest_move_of_a_host_atom_Å": 0.99, "the_cell's_moment_μB": 0, "highest_filled_orbital": {"eV": 3.38, "percent_on_the_guest": 24}, "lowest_empty_orbital": {"eV": 5.71, "percent_on_the_guest": 1}}, "-2": {"is_settled": false, "nearest_atoms_Å": {"Ga": [1.95, 1.95, 2.05, 2.05]}, "guest_off_its_site_Å": 0.03, "largest_move_of_a_host_atom_Å": 0.18, "the_cell's_moment_μB": 1, "moment_on_the_guest_μB": 0.39, "highest_filled_orbital": {"eV": 3.23, "percent_on_the_guest": 46}, "lowest_empty_orbital": {"eV": 5.3, "percent_on_the_guest": 34}}}}, "DD-RSH-CAM": {"moments_and_shares": "Hirshfeld's and Voronoi's, in our DFT code", "nearest_atoms_of_the_replaced_atom_Å": {"Ga": [1.93, 1.93, 2.07, 2.07]}, "by_charge": {"+5": {"nearest_atoms_Å": {"O": [1.43, 1.48, 1.5, 1.51]}, "guest_off_its_site_Å": 2.35, "largest_move_of_a_host_atom_Å": 1.6, "the_cell's_moment_μB": 0, "highest_filled_orbital": {"eV": -0.11, "percent_on_the_guest": 0}, "lowest_empty_orbital": {"eV": 6.61, "percent_on_the_guest": 0}}, "+3": {"nearest_atoms_Å": {"O": [1.37, 1.38, 1.39], "Ga": [2.58]}, "guest_off_its_site_Å": 2.88, "largest_move_of_a_host_atom_Å": 1.55, "the_cell's_moment_μB": 0, "highest_filled_orbital": {"eV": 1.9, "percent_on_the_guest": 0}, "lowest_empty_orbital": {"eV": 6.99, "percent_on_the_guest": 1}}, "+1": {"nearest_atoms_Å": {"O": [1.5, 1.51, 1.52], "Ga": [1.96]}, "guest_off_its_site_Å": 2.47, "largest_move_of_a_host_atom_Å": 0.98, "the_cell's_moment_μB": 0, "highest_filled_orbital": {"eV": 3.83, "percent_on_the_guest": 25}, "lowest_empty_orbital": {"eV": 7.04, "percent_on_the_guest": 1}}, "-2": {"nearest_atoms_Å": {"Ga": [1.96, 1.96, 2.06, 2.06]}, "guest_off_its_site_Å": 0.03, "largest_move_of_a_host_atom_Å": 0.19, "the_cell's_moment_μB": 1, "moment_on_the_guest_μB": 0.4, "highest_filled_orbital": {"eV": 3.64, "percent_on_the_guest": 48}, "lowest_empty_orbital": {"eV": 6.69, "percent_on_the_guest": 34}}}}}, "structure": {"host": {"relaxed_in": "r²SCAN", "relaxed_by": "our DFT code", "cell": {"a": 4.986, "c": 13.444}, "sites": [["Ga", "12c", 0, 0, 0.1446], ["O", "18e", 0.3036, 0, 0.25]], "starting_structure": "a measured one from the Crystallography Open Database"}, "defect_in_r²SCAN": {"supercell_vectors_Å": [[-4.986, -8.635, 0.0], [-9.971, 0.0, 0.0], [-4.986, -2.878, -8.962]], "the_16_nearest_atoms_from_the_guest_by_charge_Å": {"+5": [["O", -0.32, 1.02, -0.97], ["O", 1.2, 0.59, 0.7], ["O", -0.99, -0.32, 1.1], ["O", 0.01, -1.3, -0.81], ["Ga", 0.69, -0.47, 2.2], ["Ga", 0.43, -0.37, -2.5], ["Ga", 0.59, 2.51, -0.06], ["Ga", -1.9, -1.79, 0.0], ["Ga", -2.06, 1.11, -1.75], ["O", 1.63, -1.95, 1.49], ["O", -0.85, 2.47, 1.4], ["O", -2.91, -0.38, -0.85], ["Ga", -1.92, 1.09, 2.2], ["O", -1.27, -0.22, -3.17], ["O", 1.58, 1.02, -2.96], ["O", -0.18, 0.93, 3.39]], "+3": [["O", 0.68, 1.2, 0.01], ["O", 0.68, -1.21, 0.06], ["O", -1.41, -0.01, 0.07], ["Ga", -0.19, -0.33, 2.54], ["O", -0.79, -1.56, -2.24], ["O", 1.74, 0.11, -2.25], ["O", -0.99, 1.49, -2.25], ["O", -0.73, 1.5, 2.35], ["Ga", -0.01, 0.03, -2.89], ["O", 1.71, -0.16, 2.35], ["Ga", 2.45, 1.4, -0.83], ["Ga", -0.03, -2.82, -0.83], ["Ga", -0.02, 2.81, 0.92], ["Ga", -2.44, 1.44, -0.82], ["Ga", 2.46, -1.4, 0.92], ["Ga", -2.55, -1.43, 0.83]], "+1": [["O", 0.81, -1.12, -0.6], ["O", 0.69, 1.26, -0.47], ["O", -1.38, 0.01, -0.65], ["Ga", -0.11, -0.24, 1.91], ["Ga", 0.06, 0.09, -2.3], ["O", -0.69, 1.69, 1.99], ["O", 1.86, -0.07, 1.96], ["Ga", -2.46, -1.32, 0.32], ["Ga", 2.51, -1.31, 0.46], ["Ga", 0.05, 2.87, 0.49], ["Ga", 0.07, -2.79, -1.28], ["Ga", -2.43, 1.55, -1.28], ["Ga", 2.53, 1.51, -1.24], ["O", -0.7, -1.53, -2.74], ["O", -0.93, 1.58, -2.71], ["O", 1.84, 0.23, -2.71]], "-1": [["Ga", 0.97, 1.48, -0.83], ["Ga", 0.97, -1.48, 0.84], ["Ga", -1.61, 0.13, -1.36], ["Ga", -1.61, -0.14, 1.36], ["O", -0.8, 1.51, 2.16], ["O", -0.8, -1.52, -2.16], ["O", -2.48, 1.38, 0.01], ["O", -2.48, -1.39, -0.01], ["O", -0.65, 1.49, -2.36], ["O", -0.65, -1.49, 2.36], ["O", 1.74, 0.12, -2.34], ["O", 1.74, -0.12, 2.35], ["O", 2.75, -1.34, 0.01], ["O", 2.75, 1.34, -0.01], ["O", 0.15, 3.07, -0.01], ["O", 0.15, -3.07, 0.01]], "-2": [["Ga", 1.0, 1.46, -0.77], ["Ga", 1.0, -1.47, 0.76], ["Ga", -1.5, -0.09, 1.36], ["Ga", -1.5, 0.09, -1.36], ["O", -2.42, 1.4, 0.01], ["O", -2.43, -1.41, -0.02], ["O", -0.61, -1.5, 2.38], ["O", -0.61, 1.5, -2.39], ["O", -0.8, 1.61, 2.28], ["O", -0.8, -1.61, -2.28], ["O", 1.8, 0.12, -2.35], ["O", 1.8, -0.11, 2.35], ["O", 0.18, 3.1, 0.0], ["O", 0.19, -3.1, -0.01], ["O", 2.81, -1.34, 0.01], ["O", 2.81, 1.34, -0.01]]}}}, "notes": {"on all the methods": ["Charges from +5 to −3 were calculated, in a supercell of 80 atoms whose images lie 10.0 Å apart. There, at one mean-value k-point, away from Γ, VASP relaxed 163 defect structures with PBEsol, and then, with r²SCAN, the best at each charge that the defect held. A relaxation stops, often at its first step in the second functional, once it is predicted to gain under 4 meV more in the first or 8 meV in the second (16 after its first step), and that gain is counted. One that runs out of steps may have up to 50 meV left. The size correction (after Kumagai and Oba) uses a static permittivity of 12.3 to 18.1 by axis. Of the structures in PBEsol, 80 began from random distortions, at charges of +5, +4, +3, +2, +1, 0, −1 and −2. Where PBEsol left other forms near the best there, the lowest few were relaxed in r²SCAN too. Last, 13 in PBEsol began from the best structure of a nearby charge. That stage, with its finds carried to nearby charges, lowered the first supercell's own state by 0.68 eV at +5, 0.94 eV at +4, 1.61 eV at +3, 0.36 eV at +2, 0.13 eV at +1 and 0.17 eV at −1.", "At a charge of +1, +3 and +5 it has moved so far that it is really an interstitial beside a vacancy.", "Only the nearest neighbours are listed, so longer bonds may be left out.", "Every value leaves out spin–orbit coupling, which in r²SCAN hardly changes the host's gap.", "The host was relaxed with its symmetry kept. On a coarser k-mesh that both codes took, VASP's gap with the supercell's PAW files differs from our DFT code's in HSE06 by −0.019 eV (−0.4%), and in DD-RSH-CAM by −0.041 eV (−0.7%). The conduction-band bottom is set by our DFT code's gap, so depths below it from VASP's cells would change by as much against VASP's own.", "DD-RSH-CAM's share of exact exchange comes from the electronic permittivity in r²SCAN, and wasn't made self-consistent. Fitted to the screening in the random-phase approximation on r²SCAN's bands, its inverse range is 1.53 Å⁻¹.", "The search can still miss a lower structure. In 91 settled defects of a random sample, twelve further random starting structures at each charge that they held lowered the least energy at some Fermi level by over 0.1 eV in 11, in r²SCAN's first supercell. The median of those falls was 0.4 eV (17% of the gap), and the largest 1.9 eV. Counting unstable charges too, 27 of 424 states fell by over 0.1 eV. This record's values include no such further random structures.", "At a charge of +2, +1 and −1, the stage with random starts replaced the search's earlier state, for a gain of under 0.5 eV. That earlier state didn't go on to any larger supercell or hybrid, where it could be the lower. ", "To scale any error here, 0.1 eV is 2.2% of this crystal's gap in HSE06. The tests and other runs of ours that the methods' notes cite mostly used earlier builds of the programs."], "on r²SCAN": ["Aligned by the mean electrostatic potential, HSE06's valence-band top lies 0.80 eV below r²SCAN's, and its conduction-band bottom 0.29 eV above r²SCAN's, whose gap is 3.54 eV with the supercell's settings. Unless it is said below, a deep level stays put while those edges move, so its depth changes by that edge's shift.", "With r²SCAN, VASP also relaxed the states that are stable or nearly so in a larger supercell, of 190 atoms whose images lie 13.3 Å apart, and corrected them likewise. That changed their energies by +0.28 eV at +5, −0.24 eV at +4, −0.11 eV at +3, −0.06 eV at +2, −0.11 eV at +1, −0.01 eV at 0, −0.12 eV at −1 and −0.15 eV at −2. The results include those changes, while the structures are the first cell's. Any other charge takes the change of the nearest one that was repeated. Counting from the valence-band top, the first cell alone gave (+5/+3) at 2.06 eV; (+3/+1) at 4.24 eV; (+1/−1) at 4.30 eV; (−1/−2) at 4.35 eV. A still larger cell might move (+5/+3) and the formation energy by up to as much again, either way.", "The level (+5/+3) takes more than one electron at once, but there the charge +4 lies 0.01 eV higher, so near that a negative U isn't shown. The level (+3/+1) takes more than one electron at once (negative U), and there the charge +2 lies 0.24 eV higher by a hydrogen-like estimate. The level (+1/−1) takes more than one electron at once (negative U), and there the charge 0 lies 0.34 eV higher.", "At a charge of −2, with one unpaired electron and 42% of the atoms' spin on one B, it has 4 Ga at 1.93 to 2.03 Å, where O had 4 Ga at 1.93 to 2.07 Å. At a charge of −1, it has 4 Ga at 1.96 to 2.12 Å, where O had 4 Ga at 1.93 to 2.07 Å. At a charge of +1, it has 3 O at 1.52 Å and 1 Ga at 1.93 Å, where O had 4 Ga at 1.93 to 2.07 Å (of which 3 Ga are now 2.81 to 4.30 Å away), and lies 2.5 Å off the site, and one Ga atom has moved 1.0 Å off its site. At a charge of +3, it has 3 O at 1.38 to 1.41 Å, where O had 4 Ga at 1.93 to 2.07 Å (of which 4 Ga are now 2.57 to 4.80 Å away), and lies 2.9 Å off the site, and 2 Ga atoms have moved 1.1 to 1.5 Å off their sites. At a charge of +5, it has 4 O at 1.44 to 1.53 Å, where O had 4 Ga at 1.93 to 2.07 Å (of which 4 Ga are now 2.35 to 3.84 Å away), and lies 2.3 Å off the site, and one Ga atom has moved 1.6 Å away from the defect's site.", "At a charge of +5 the defect can capture an electron from the conduction-band bottom, which frees 2.76 eV. The atoms then rearrange, by 14.7 amu^½ Å in mass-weighted distance, and give 1.98 eV to phonons, so the emission peaks at 0.78 eV. That relaxation includes its change of +0.25 eV from the first supercell to the larger one in r²SCAN, since that cell changed the two charges' energies unequally. An atom moves by 1.5 Å or more, even to the nearest copy of the final structure. Any error in HSE06's gap passes into these energies. So this capture's relaxation probably includes a step from one well to another, which one pair of parabolas doesn't describe, and no phonon energy, Huang–Rhys factor, barrier or width is given. This capture is at the level (+5/+4), 1.87 eV above the valence-band top and 2.76 eV below the conduction-band bottom. That isn't among the levels above, since the state at a charge of +4 misses being stable by 0.01 eV where it comes nearest. In that state, with one unpaired electron and 33% of the atoms' spin on one Ga, it has 3 O at 1.39 Å, where O had 4 Ga at 1.93 to 2.07 Å (of which 4 Ga are now 2.81 to 4.75 Å away), and lies 2.8 Å off the site, and 2 Ga atoms have moved 1.4 to 1.5 Å off their sites. In our tests of an earlier version of this method in GaN, emission peaks were 0.15 to 0.9 eV too low, or 4 to 26% of its gap.", "At a charge of +5 the correction for the cell's size is 2.6 eV. It takes the charge as a point, and hasn't been tested here at so high a charge, so what rests on that state is less sure than usual. No sure result came of the search for a distortion that traps an electron at a charge of +1, so a lower state at a charge of 0 may have been missed.", "O₂ is taken as no richer than at 1000 K and 1 bar, and all else is at 0 K. With the Fermi level less than 2.17 eV above the valence-band top its energy is below zero, so it would form until it had pushed the Fermi level back.", "The size correction reaches 2.6 eV in the first supercell, so the energy at a charge of +5 and +4 is less sure. HSE06 often makes so wide a gap too narrow, by a few tenths of an eV or, in the widest, by over 2 eV, so levels may lie further from one edge or both than is given, and one just inside the true gap may be missed. The edges' error also passes into the formation energies of charged states, and of those with a shallow or localised carrier.", "The chemical potentials rest on energies at 0 K in r²SCAN, by our DFT code, of the elements, the host and any competing phases, each relaxed within its symmetry and searched for lower magnetic states in small cells. Those phases were picked from lists of known and predicted crystals by earlier calculations and learned potentials' estimates, so one may have been missed. Unmeasured cells that seem to be only the host with a little of the guest weren't counted.", "The potentials depend on a compound of which our lists have no measured structure. If it isn't really so stable, the defect would usually cost less.", "By these energies, which may misrank them, this crystal lies at least 17 meV per atom above another form of its formula. Competing phases that are at least four fifths that formula were raised by as much for that part of their atoms, or that difference would count many times over.", "Between the charges +5 and +3 this B's Bader charge changes by only 0.01 e, so the carriers that make that difference probably lie mostly on the host's atoms."], "on HSE06": ["Our DFT code then relaxed the perfect cell and ten of the defect's structures in HSE06, on the same lattice. The perfect cell's atoms hardly moved. The valence-band top and the gap of 4.64 eV are HSE06's by our DFT code for the crystal's own cell, whose atoms were relaxed likewise, but on a k-mesh and with its symmetry kept. That hardly changed the gap.", "At each structure's end our DFT code searched for a lower electronic state, with the net spin free. The atoms were held in that search, so it can miss a state that is lower only once they have moved. For the states that count it found none more than 0.03 eV lower.", "With r²SCAN, VASP also relaxed the states that are stable or nearly so in a larger supercell, of 190 atoms whose images lie 13.3 Å apart, and corrected them likewise. That changed their energies by +0.28 eV at +5, −0.24 eV at +4, −0.11 eV at +3, −0.06 eV at +2, −0.11 eV at +1, −0.01 eV at 0, −0.12 eV at −1 and −0.15 eV at −2. HSE06 wasn't run in that cell, and its energies at those charges are given the same changes. A still larger cell might move a level by up to as much again, either way. Any other charge takes the change of the nearest one that was repeated.", "As the Fermi level rises through the gap, the defect's charge seems to go from +5 to +3, then +1, then −2. (+5/+3) lies 2.08 eV above the valence-band top and 2.56 eV below the conduction-band bottom. It takes more than one electron at once (negative U), and there the charge +4 lies 0.11 eV higher. (+3/+1) lies 4.28 eV above the valence-band top and 0.36 eV below the conduction-band bottom. It takes more than one electron at once (negative U), and there the charge +2 lies 0.20 eV higher by a hydrogen-like estimate. (+1/−2) isn't settled: at a charge of 0, no sure result came of the search for a distortion that traps its electron. Whatever that state's energy, the charges +1 and −1 cross 4.41 eV above the valence-band top and 0.22 eV below the conduction-band bottom, so the donor level is at least that deep. The charge of −2 may not be stable at all, since the state at a charge of 0 may lie lower.", "Counting from the valence-band top, the study from r²SCAN's energies, in the same gap, has (+5/+3) at 1.87 eV; (+3/+1) at 4.24 eV; (+1/−1) at 4.30 eV; (−1/−2) at 4.32 eV.", "At a charge of −2, with one unpaired electron and 39% of the atoms' spin on one B, it has 4 Ga at 1.95 to 2.05 Å, where O had 4 Ga at 1.93 to 2.07 Å. At a charge of +1, it has 3 O at 1.51 Å and 1 Ga at 1.96 Å, where O had 4 Ga at 1.93 to 2.07 Å (of which 3 Ga are now 2.83 to 4.33 Å away), and lies 2.5 Å off the site, and one Ga atom has moved 1.0 Å off its site. At a charge of +3, it has 3 O at 1.38 Å, where O had 4 Ga at 1.93 to 2.07 Å (of which 4 Ga are now 2.57 to 4.80 Å away), and lies 2.9 Å off the site, and one Ga atom has moved 1.5 Å away from the defect's site. At a charge of +5, it has 4 O at 1.44 to 1.52 Å, where O had 4 Ga at 1.93 to 2.07 Å (of which 4 Ga are now 2.35 to 3.88 Å away), and lies 2.3 Å off the site, and one Ga atom has moved 1.6 Å away from the defect's site.", "The defect's own relaxation in HSE06 gained 0.07 eV at +5, 0.02 eV at +4, 0.04 eV at +3, 0.05 eV at +2, 0.03 eV at +1, 0.04 eV at 0, 0.04 eV at −1, 0.04 eV at −2 and 0.06 eV at −3.", "The following capture's numbers are only for information, and aren't settled, since one of its two states isn't counted as stable. At a charge of +5 the defect can capture an electron from the conduction-band bottom, which frees 2.44 eV. The atoms then rearrange, by 14.9 amu^½ Å in mass-weighted distance, and give 1.92 eV to phonons, so the emission peaks at 0.52 eV. That relaxation includes its change of +0.25 eV from the first supercell to the larger one in r²SCAN, since that cell changed the two charges' energies unequally. An atom moves by 1.5 Å or more, even to the nearest copy of the final structure. Any error in HSE06's gap passes into these energies. So this capture's relaxation probably includes a step from one well to another, which one pair of parabolas doesn't describe, and no phonon energy, Huang–Rhys factor, barrier or width is given. This capture is at the level (+5/+4), 2.20 eV above the valence-band top and 2.44 eV below the conduction-band bottom. That isn't among the levels above, since the state at a charge of +4 misses being stable by 0.11 eV where it comes nearest. In that state, with one unpaired electron and 33% of the atoms' spin on one Ga, it has 3 O at 1.39 Å, where O had 4 Ga at 1.93 to 2.07 Å (of which 4 Ga are now 2.81 to 4.75 Å away), and lies 2.8 Å off the site, and 2 Ga atoms have moved 1.4 to 1.5 Å off their sites.", "At a charge of +5 the correction for the cell's size is 2.5 eV. It takes the charge as a point, and hasn't been tested here at so high a charge, so what rests on that state is less sure than usual. No sure result came of the search for a distortion that traps an electron at a charge of +1, so a lower state at a charge of 0 may have been missed.", "These further numbers aren't settled. By HSE06's own states, at +5, +4, +3, +2, +1, 0, −1, −2 and −3, (+1/−2) lies 0.25 eV below the conduction-band bottom, and (+1/0) lies 0.14 eV inside the conduction band.", "HSE06 often makes so wide a gap too narrow, by a few tenths of an eV or, in the widest, by over 2 eV, so levels may lie further from one edge or both than is given, and one just inside the true gap may be missed."], "on DD-RSH-CAM": ["Our DFT code then relaxed the perfect cell and ten of the defect's structures in DD-RSH-CAM, on the same lattice. The perfect cell's atoms moved by up to 0.01 Å, which gained 0.00 eV, and the defect's structures were given the same moves beforehand. The valence-band top and the gap of 5.89 eV are DD-RSH-CAM's by our DFT code for the crystal's own cell, whose atoms were relaxed likewise, but on a k-mesh and with its symmetry kept. That hardly changed the gap. DD-RSH-CAM's share of exact exchange falls from 100% at short range to 25% at long range, which is the inverse of the crystal's electronic permittivity, and is half way between at 0.3 Å.", "At each structure's end our DFT code searched for a lower electronic state, with the net spin free. The atoms were held in that search, so it can miss a state that is lower only once they have moved. For the states that count it found none more than 0.03 eV lower.", "With r²SCAN, VASP also relaxed the states that are stable or nearly so in a larger supercell, of 190 atoms whose images lie 13.3 Å apart, and corrected them likewise. That changed their energies by +0.28 eV at +5, −0.24 eV at +4, −0.11 eV at +3, −0.06 eV at +2, −0.11 eV at +1, −0.01 eV at 0, −0.12 eV at −1 and −0.15 eV at −2. DD-RSH-CAM wasn't run in that cell, and its energies at those charges are given the same changes. A still larger cell might move a level by up to as much again, either way. Any other charge takes the change of the nearest one that was repeated.", "As the Fermi level rises through the gap, the defect's charge goes from +5 to +3, then +1, then −2. (+5/+3) lies 3.10 eV above the valence-band top and 2.80 eV below the conduction-band bottom. It takes more than one electron at once (negative U), and there the charge +4 lies 0.12 eV higher. (+3/+1) lies 5.25 eV above the valence-band top and 0.64 eV below the conduction-band bottom. It takes more than one electron at once (negative U), and there the charge +2 lies 0.47 eV higher. (+1/−2) lies 5.28 eV above the valence-band top and 0.61 eV below the conduction-band bottom. It takes more than one electron at once (negative U), and there the charge 0 lies 0.34 eV higher and −1 lies 0.01 eV higher.", "Counting from the valence-band top, the study from r²SCAN's energies, in HSE06's gap of 4.6 eV, has (+5/+3) at 1.87 eV; (+3/+1) at 4.24 eV; (+1/−1) at 4.30 eV; (−1/−2) at 4.32 eV. That puts (+5/+3) 2.77 eV, (+3/+1) 0.40 eV, (+1/−1) 0.34 eV and (−1/−2) 0.32 eV below HSE06's conduction-band bottom.", "At a charge of −2, with one unpaired electron and 40% of the atoms' spin on one B, it has 4 Ga at 1.96 to 2.06 Å, where O had 4 Ga at 1.93 to 2.07 Å. At a charge of +1, it has 3 O at 1.51 Å and 1 Ga at 1.96 Å, where O had 4 Ga at 1.93 to 2.07 Å (of which 3 Ga are now 2.84 to 4.34 Å away), and lies 2.5 Å off the site, and one Ga atom has moved 1.0 Å off its site. At a charge of +3, it has 3 O at 1.38 Å, where O had 4 Ga at 1.93 to 2.07 Å (of which 4 Ga are now 2.58 to 4.80 Å away), and lies 2.9 Å off the site, and one Ga atom has moved 1.5 Å away from the defect's site. At a charge of +5, it has 4 O at 1.43 to 1.51 Å, where O had 4 Ga at 1.93 to 2.07 Å (of which 4 Ga are now 2.35 to 3.91 Å away), and lies 2.3 Å off the site, and one Ga atom has moved 1.6 Å away from the defect's site.", "The defect's own relaxation in DD-RSH-CAM gained 0.17 eV at +5, 0.09 eV at +4, 0.10 eV at +3, 0.11 eV at +2, 0.09 eV at +1, 0.10 eV at 0, 0.09 eV at −1, 0.09 eV at −2 and 0.12 eV at −3.", "The following capture's numbers are only for information, and aren't settled, since one of its two states isn't counted as stable. At a charge of +3 the defect can capture a hole from the valence-band top, which frees 2.98 eV. The atoms then move, by 4.4 amu^½ Å in mass-weighted distance, and give 1.72 eV to phonons, so the emission peaks at 1.26 eV. Of that relaxation, 0.54 eV is the correction for the cell's size, mostly for the ions' polarisation beyond it. The motion and its forces are only those within the cell. By the forces that set off that motion, the phonons' mean energy is 47 meV, and so the Huang–Rhys factor is 36. That makes the band 0.67 eV wide at half its height in the cold, and 0.79 eV at 300 K. The two states' parabolas cross 0.23 eV up, which is the classical barrier to capture without light. Any error in DD-RSH-CAM's gap passes into these energies. This capture is at the level (+4/+3), 2.98 eV above the valence-band top and 2.92 eV below the conduction-band bottom. That isn't among the levels above, since the state at a charge of +4 misses being stable by 0.12 eV where it comes nearest. In that state, with one unpaired electron and 33% of the atoms' spin on one Ga, it has 3 O at 1.38 Å, where O had 4 Ga at 1.93 to 2.07 Å (of which 4 Ga are now 2.84 to 4.74 Å away), and lies 2.8 Å off the site, and 2 Ga atoms have moved 1.4 to 1.5 Å off their sites.", "At a charge of +5 the correction for the cell's size is 2.6 eV. It takes the charge as a point, and hasn't been tested here at so high a charge, so what rests on that state is less sure than usual. No sure result came of the search for a distortion that traps an electron at a charge of +1, so a lower state at a charge of 0 may have been missed.", "In our tests on oxides of Zn, Cd or main-group metals, DD-RSH-CAM's gap was usually wider than the measured one, in nine of them by 0.7 eV on average. So this gap may be too wide, and levels may lie nearer one edge or both than is given."]}, "run_times": ["HSE06 single point, with a search for lower states, in our DFT code, 2 runs (80 atoms): 14 s each on one H200.", "HSE06 relaxation, with a search for lower states, in our DFT code, 3 runs (80 atoms): 13 to 21 s each on one H200.", "HSE06 band edges of the host in our DFT code (10 atoms): 11 s on 16 vCPUs (AMD EPYC).", "HSE06 relaxation of the host's own cell in our DFT code (10 atoms): 19 s on 8 vCPUs (AMD EPYC).", "HSE06 relaxation, with a search for lower states, in our DFT code, 9 runs (80 atoms): 562 to 2,284 s each on 8 vCPUs (AMD EPYC, Intel Xeon).", "DD-RSH-CAM single point, with a search for lower states, in our DFT code, 2 runs (80 atoms): 18 to 19 s each on one H200.", "DD-RSH-CAM relaxation, with a search for lower states, in our DFT code, 2 runs (80 atoms): 13 to 45 s each on one H200.", "DD-RSH-CAM band edges of the host in our DFT code (10 atoms): 16 s on 16 vCPUs (AMD EPYC).", "DD-RSH-CAM relaxation of the host's own cell in our DFT code (10 atoms): 51 s on 8 vCPUs (AMD EPYC).", "DD-RSH-CAM band edges of the host in our DFT code (10 atoms): 34 s on 8 vCPUs (AMD EPYC).", "DD-RSH-CAM relaxation, with a search for lower states, in our DFT code, 9 runs (80 atoms): 632 to 2,356 s each on 8 vCPUs (AMD EPYC, Intel Xeon).", "HSE06 single point of a reference in our DFT code, 2 runs (2 to 12 atoms): 10 to 20 s each on 8 vCPUs (AMD EPYC).", "r²SCAN single point, with a search for lower states, in our DFT code, 6 runs (80 atoms): 39 to 170 s each on 8 vCPUs (AMD EPYC, Intel Xeon).", "r²SCAN single point of a reference in our DFT code, 2 runs (2 to 12 atoms): 4 to 9 s each on 8 vCPUs (AMD EPYC).", "G₀W₀ of the host in our DFT code (10 atoms): 5 s on 16 vCPUs (AMD EPYC).", "G₀W₀ of a doped supercell in our DFT code, 3 runs (80 atoms): 53 to 173 s each on 16 vCPUs (AMD EPYC, Intel Xeon)."]}